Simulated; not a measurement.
{"formula": "BaHfRuO6", "space_group": "P312", "property": "electric field gradients and quadrupole couplings", "method": {"name": "r²SCAN", "program": "dft", "known_error": "In our tests on 74 crystals, none a known magnet or with a U, 83 quadrupole couplings lay typically 10% from the measured ones, but small ones can be far off, and in four salts with nearly degenerate d orbitals Fe's Mössbauer splittings were mostly 1.6 to 3 times too large."}, "notes": ["The gradients are for atoms at rest. Vzz is the tensor's principal value of largest size. A coupling is the size of eQVzz/h, for the isotope's tabulated quadrupole moment Q (Stone, IAEA, INDC(NDS)-0833, 2021).", "Spin–orbit coupling is left out, which can move the gradients at and beside Hf. In our tests it moved some heavy elements' by next to nothing, and Bi's in Bi₂Se₃ by over half.", "The remaining notes are on the crystal's structure and ground state.", "The magnetic orders were compared without spin–orbit coupling, which is strong on Ru, and can change which is lowest.", "r²SCAN can choose the wrong magnetic order, or give one to a crystal that really has none."], "caution": "The crystal's structure or ground state is in some doubt; see the notes after the results.", "values": {"sites": {"Ba": {"Vzz_1e21_V_per_m2": -6.38, "asymmetry": 0.3, "isotope": "137Ba", "quadrupole_coupling_size_MHz": 36.4, "highest_NQR_line_MHz": 18.5}, "Hf": {"Vzz_1e21_V_per_m2": 13.1, "asymmetry": 0.11, "isotope": "177Hf", "quadrupole_coupling_size_MHz": 1069, "highest_NQR_line_MHz": 229}, "Ru": {"Vzz_1e21_V_per_m2": -12.7, "asymmetry": 0.07, "isotope": "101Ru", "quadrupole_coupling_size_MHz": 141, "highest_NQR_line_MHz": 42.2}, "O": {"Vzz_1e21_V_per_m2": 6.73, "asymmetry": 0.52, "isotope": "17O", "quadrupole_coupling_size_MHz": 4.17, "highest_NQR_line_MHz": 1.19}}}, "structure": {"cell": {"a": 5.355, "c": 5.682}, "sites": [["Ba", "1a", 0, 0, 0], ["Hf", "1d", "1/3", "2/3", 0.5], ["Ru", "1f", "2/3", "1/3", 0.5], ["O", "6l", 0.3998, 0.0212, 0.6957]], "relaxed_in": "r²SCAN", "starting_structure": "a calculated one from the Alexandria database"}, "ground_state": {"method": "r²SCAN", "program": "dft", "energy_above_hull_meV_per_atom": 115, "magnetic_order": "ferromagnetic", "kind_of_order_is_decided_in_this_method": false}, "notes_on_the_results": {"notes": ["By Löwdin's projections, O's p orbital along the axis of Vzz holds 1.52 electrons, and the two across it 1.68 each on average. These counts move charge from anions to cations, so they compare only between sites with like neighbours, and to about 0.03 electron. In our tests an imbalance of under 0.2 electron followed the gradient poorly.", "The gradients are those of the magnetic state, whose order, uneven filling of the orbitals or slight distortion can give a site a gradient or an asymmetry that the structure's symmetry forbids. Where it makes a site's atoms differ, the largest is given. Vzz runs from −6.66 to +6.73 at O. An NQR line leaves out the hyperfine field of that order, which would split it.", "The remaining notes are on the crystal's structure and ground state.", "The magnetic order is undecided, since the lowest states are too close to rank with confidence.", "A distortion to a lower symmetry strains the crystal by up to 1.4% and shifts atoms by up to 0.04 Å, which is averaged out in the structure that is given.", "Without a U, the gap in r²SCAN of a compound with moments on an open d shell can be several times too narrow."]}, "run_times": {"this_property": ["r²SCAN single point with electric field gradients, 2 runs (9 atoms, spin-polarised): 99 s (1,440 k-points) and 3.3 min (2,700 k-points) on 16 vCPUs (AMD EPYC).", "r²SCAN single point (9 atoms, 672 k-points, spin-polarised): 78 s on 16 vCPUs (AMD EPYC).", "Together these used 99 vCPU-minutes."]}}